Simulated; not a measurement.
{"formula": "LiMnFeO4", "space_group": "Imma", "property": "effective masses", "method": {"name": "r²SCAN+U without spin–orbit coupling or phonons, as the bare bands' conductivity masses, averaged over each edge's carriers at 300 K", "program": "The DFT code and BoltzTraP2 26.3.1", "known_error": "We have no test on magnets, whose masses depend strongly on the functional and the U."}, "notes": ["A carrier's mass is the harmonic mean over directions.", "The distance to the next band is the least at one k-point, among the states within 0.1 eV of the edge.", "A density-of-states mass is that of one band with both spins which would hold as many carriers.", "The moments are held in their order, which a real crystal may have lost at 300 K. Another order, even of nearly the same energy, can halve or double a heavy mass.", "These masses can depend strongly on the U, and with the same U two codes differed by a quarter in one of our tests. Real carriers in such a crystal may hop as small polarons, which are left out.", "Coordinates of k are in the reciprocal axes of the conventional cell.", "The remaining notes are on the crystal's structure and ground state.", "In our tests on oxides, the gap in r²SCAN with a U missed measured ones by 0.5 eV on average, and was about as often too wide as too narrow.", "r²SCAN+U can choose the wrong magnetic order, or give one to a crystal that really has none."], "caution": "Some of these results are doubtful; see the notes after them.", "values": {"electron_mass_mₑ": 1.2, "electron_masses_by_direction_mₑ": {"along a": 0.92, "along c": 1.4, "along b": 1.6}, "electron_density_of_states_mass_mₑ": 1.9, "effective_density_of_conduction_states_at_300_K_per_cm3": 6.5e+19, "conduction_bottom_at": "near k = (0.44, 0.52, 0)", "distance_to_the_next_conduction_band_of_its_spin_eV": 0.0, "distance_to_the_conduction_bottom_of_the_other_spin_eV": 0.89, "hole_mass_mₑ": 1.6, "hole_masses_by_direction_mₑ": {"along b": 0.82, "along c": 2.1, "along a": 5.3}, "hole_density_of_states_mass_mₑ": 1.2, "effective_density_of_valence_states_at_300_K_per_cm3": 3.3e+19, "valence_top_at": "zone-boundary point k = (0, 0, 1)", "distance_to_the_next_valence_band_of_its_spin_eV": 0.23, "distance_to_the_valence_top_of_the_other_spin_eV": 0.99}, "structure": {"cell": {"a": 5.757, "b": 5.905, "c": 8.33}, "sites": [["Li", "4e", 0, 0.25, 0.6148], ["Mn", "4c", 0.25, 0.25, 0.25], ["Fe", "4a", 0, 0, 0], ["O", "8h", 0, 0.0335, 0.2451], ["O", "8i", 0.2334, 0.25, 0.0223]], "relaxed_in": "r²SCAN+U (U = 1.7 eV on Mn and 2.5 eV on Fe)", "starting_structure": "a calculated one from the Materials Project"}, "ground_state": {"method": "r²SCAN+U", "program": "dft", "energy_above_hull_meV_per_atom": 19, "magnetic_order": "ferrimagnetic"}, "notes_on_the_results": {"notes": ["The gap of these bands, 1.21 eV, is well under HSE06's, 2.26, but HSE06 can overstate the gaps of such compounds, so either may be the nearer."]}, "run_times": {"this_property": ["r²SCAN+U single point with band energies, 7 runs (14 atoms, 300 k-points, spin-polarised): from 12 s (bands at 64 k-points) to 38 s (bands at 320 k-points) on 16 vCPUs, summing to 2.4 min.", "BoltzTraP2, band interpolation and Boltzmann transport (14 atoms, 5 bands, 687 irreducible k-points): 39 s on 4 vCPUs (AMD EPYC).", "Together these used 41 vCPU-minutes."]}}